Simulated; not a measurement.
{"fragment": "Ru(EtCp)2", "formula": "RuC14H18", "covered_by": "Al*, 24 in the cell, or 14.9 a nm²", "abbreviations": {"EtCp": "ethylcyclopentadienyl, C7H9"}, "face": "RuAl(100)", "about": "Part of a network of reactions for the thermal atomic layer deposition of RuAl on itself. The slab was cut from the crystal at rev-vdW-DF2's lattice (a = 2.993 Å), and is 8.8 Å thick, with its lowest 57% of atoms held and Al outermost. In rev-vdW-DF2 it had the lowest surface energy of 8 endings of 5 low-index faces that aren't polar, each in its smallest cell, at chemical potentials midway between those of the film's equilibria with its two neighbouring solids. In rev-vdW-DF2's tests of this slab with Cl, CO and an adatom, a finer k-mesh than the energies' moved an energy of adsorption by up to 0.02 eV (0.9%), a wider cell (where the site was the same) by 0.02 eV (0.9%), and more held layers by 0.02 eV (1.2%), where the percentages are of those energies' mean size.", "method": "Plane-wave PAW DFT in our DFT code. rev-vdW-DF2 made the structures and vibrations, from starts that learned potentials proposed, and r²SCAN+rVV10, optB88-vdW and RPBE are single points on those structures. optB88-vdW is close kin to rev-vdW-DF2, so their agreement shows little. RPBE has no dispersion, so it binds large fragments too weakly, to the slab and to each other. A star marks what is adsorbed. Energies are electronic, with no zero-point energy unless they say so. PET-MAD ran with D3 dispersion. The slab is Al72Ru54, with its lowest 72 atoms held, in a cell of 1.61 nm² by 32.5 Å, with a dipole correction. Its k-mesh is 2×2 shifted for structures and 3×3 for energies, which are extrapolated from a Gaussian smearing of 0.2 eV. Each energy had a search for lower electronic states. rev-vdW-DF2's also tested for a magnet, and the other methods have spin only where it found one. In a bond or a structure the slab's atoms are marked (s) and the layer's (l), and z is from the slab's highest atom under the layer alone. Atoms count as bonded within 1.22 times the sum of their covalent radii plus 0.1 Å, and hollows of different stacking aren't told apart. Wavenumbers are with the slab held still, so by the reduced mass the stretch of a bond to one of its atoms is too low, by up to about half where that atom is much the lighter. The layer is held still too, so the stretch of a heavy atom's bond to one of its light atoms can be several times too low. The layer serves as the surface. Its atoms stay near their places in the lowest arrangement found in which all touch the slab, and none of the slab's moves by over about 1.8 Å. Each energy is taken against that layer alone. Whatever the equation names is added to the whole layer. Whether such a layer would form, or last at a process's temperature, isn't tested here.", "the_layer_alone_in_rev-vdW-DF2": {"copies_by_their_bonds": {"Al to 4 Al and 1 Ru": 12, "Al to 4 Al": 6, "no bond to the slab": 6}, "contacts_of_bonding_length_between_copies": {"Al–Al": 60}}, "known_errors": ["Against 9 binding energies of H, O and small molecules on Ru, Rh and Ir, derived from measurements, the mean absolute error was 0.33 eV (29% of the mean size) in rev-vdW-DF2, 0.49 (43%) in r²SCAN+rVV10, 0.33 (29%) in optB88-vdW and 0.29 (25%) in RPBE. In rev-vdW-DF2, all of them were too strong. RPBE's error is mostly that of NH₃ and two alkanes, which it binds too weakly or not at all. In rev-vdW-DF2, 7 differences between them of over 0.2 eV (0.61 on average) were 25% off, and 100% had the right sign. So rev-vdW-DF2 missed our pass mark (0.2 eV and 25%, with differences under 50% off and 85% right in sign). Trends between faces are barely tested. No measured case had a halogen, a precursor or a large ligand, or was on Mo or a compound.", "In all 26 whole reactions that were checked against tabulated enthalpies (of metal halides, carbonyls and RuO₄), all four methods put the way from the gaseous precursor to the film too far uphill, by a mean 1.6 to 1.9 eV a molecule (47% to 57% of the mean size). Their spread doesn't show this error, and how it's shared among the steps is unknown.", "That check is of clean faces. Among spectators only two values were checked, water's binding among O on Ru and CO's barrier to burning among O on Rh (with 0.44 of a layer, against the measured 0.5), and the mean absolute error was 0.18 eV (20% of the mean size) in rev-vdW-DF2, 0.33 (37%) in r²SCAN+rVV10, 0.18 (21%) in optB88-vdW and 0.27 (30%) in RPBE. These are too few for a pass.", "A lower arrangement may exist. A fragment that is no step's reactant has seldom had such a start.", "Of 161 random states and tops on covered faces, a search twice as long from another seed found one lower by over 0.1 eV for 29 (18%), by 1.12 eV at most, and only a higher one for 25. It found one for 1 of the 2 that had none.", "In 14 random cases with no spin in the narrower cells, VASP's r²SCAN+rVV10 gave the saddles' heights over their two ends within 0.008 eV of this program's on average (1.0% of their mean size), and 0.04 eV at worst."], "search": "The learned potential PET-MAD relaxed 112 starts, and then 96 changes to the lowest. The starts brought the free molecule down onto the layer, so a lower form may lie behind a barrier. Another learned potential relaxed the lowest again, with more starts. DFT relaxed 4 of the proposed structures.", "reaction": "Ru(EtCp)2(g) → Ru(EtCp)2*", "its_energy_eV": {"covered": {"rev-vdW-DF2": -0.97, "r²SCAN+rVV10": -0.95, "optB88-vdW": -1.12, "RPBE": 0.4, "range": "1.52 eV, 177% of their mean size (0.17 eV without RPBE)", "signs": "differ, but only by RPBE's"}, "clean": {"rev-vdW-DF2": -0.75, "r²SCAN+rVV10": -0.79, "optB88-vdW": -0.88, "RPBE": 0.29}}, "rise_from_the_clean_face_eV": {"rev-vdW-DF2": -0.22, "r²SCAN+rVV10": -0.16, "optB88-vdW": -0.24, "RPBE": 0.11, "range": "0.35 eV, 192% of their mean size (0.08 eV without RPBE)", "signs": "differ, but only by RPBE's"}, "in_rev-vdW-DF2": {"bonded": "no bond to the slab", "bonded_on_the_clean_face": "no bond to the slab", "bonds_to_the_slab_Å": "none, and the nearest contact is 2.84 Å", "own_bonds_Å": {"C2–C6": 1.53, "Ru1–C9": 2.19, "C6–C9": 1.5, "Ru1–C10": 2.18, "C9–C10": 1.44, "Ru1–C12": 2.19, "C10–C12": 1.43, "Ru1–C14": 2.19, "C12–C14": 1.43, "Ru1–C16": 2.19, "C9–C16": 1.44, "C14–C16": 1.43, "C18–C22": 1.53, "Ru1–C25": 2.2, "C22–C25": 1.5, "Ru1–C26": 2.19, "C25–C26": 1.44, "Ru1–C28": 2.18, "C26–C28": 1.43, "Ru1–C30": 2.17, "C28–C30": 1.44, "Ru1–C32": 2.17, "C25–C32": 1.44, "C30–C32": 1.45}, "bader_charge_e": -0.13, "bader_charges_e": {"Ru1": 0.61, "C2": 0.03, "C6": 0.07, "C9": -0.08, "C10": -0.11, "C12": -0.1, "C14": -0.1, "C16": -0.11, "C18": 0.03, "C22": 0.07, "C25": -0.09, "C26": -0.12, "C28": -0.12, "C30": -0.2, "C32": -0.16}, "work_function_eV": {"the_layer_alone": 4.27, "with_it": 3.95}, "wavenumbers_cm-1": "22 24 34 39 44 47 50 89 98 103 127 157 181 220 229 247 283 332 365 372 402 408 424 444 469 557 577 585 592 616 623 761 767 782 795 801 805 814 818 827 838 850 868 885 890 962 965 992 1006 1019 1027 1029 1038 1041 1043 1056 1058 1181 1190 1197 1215 1241 1247 1292 1300 1329 1338 1351 1353 1357 1365 1366 1381 1411 1421 1436 1436 1442 1448 1450 1456 2854 2898 2923 2928 2940 2950 2986 3003 3005 3011 3080 3098 3117 3119 3129 3129 3138 3147", "structure_Å": "Ru1 0.00 0.00 6.64; C2 1.12 3.65 6.62; H3 1.90 3.63 7.39; H4 1.42 2.96 5.81; H5 1.08 4.67 6.20; C6 -0.24 3.25 7.19; H7 -1.02 3.35 6.41; H8 -0.53 3.97 7.98; C9 -0.31 1.86 7.75; C10 -1.49 1.05 7.83; H11 -2.47 1.33 7.46; C12 -1.15 -0.19 8.48; H13 -1.83 -1.00 8.70; C14 0.24 -0.14 8.80; H15 0.81 -0.92 9.31; C16 0.76 1.12 8.35; H17 1.79 1.45 8.45; C18 -2.69 -2.61 5.60; H19 -3.25 -3.54 5.78; H20 -2.89 -1.92 6.43; H21 -3.10 -2.16 4.68; C22 -1.20 -2.90 5.46; H23 -1.04 -3.58 4.61; H24 -0.83 -3.44 6.35; C25 -0.35 -1.68 5.25; C26 1.06 -1.57 5.52; H27 1.67 -2.35 5.97; C28 1.52 -0.28 5.10; H29 2.54 0.09 5.16; C30 0.40 0.43 4.54; H31 0.39 1.46 4.19; C32 -0.76 -0.43 4.65; H33 -1.77 -0.17 4.34"}, "doubts": ["Some of these results are doubtful; see the notes after them."], "notes_on_the_results": {"doubts": ["The layer itself may not last. In rev-vdW-DF2 a structure of it in which a copy rose out of contact with the slab lay 0.27 eV lower, and was set aside."]}, "run_times": ["a search for a fragment's layers with the learned potential PET-MAD (162 atoms): 1,801 s on 16 vCPUs (AMD EPYC).", "anneals by molecular dynamics, and relaxations with a learned potential, and not DFT (150 atoms): 136 s on one shared H100.", "relaxations with a learned potential, and not DFT, 2 runs (150 to 183 atoms): 1 to 39 s each on one shared H100.", "rev-vdW-DF2 relaxation of a slab in our DFT code, 8 runs (150 to 183 atoms): 68 to 1,426 s each on 16 vCPUs (AMD EPYC, Intel Xeon).", "rev-vdW-DF2 single point on a slab in our DFT code, with a search for lower electronic states, 3 runs (150 atoms): 96 to 552 s each on 16 vCPUs (AMD EPYC, Intel Xeon).", "a search for a fragment's poses with the learned potential PET-MAD (183 atoms): 2,220 s on 16 vCPUs (AMD EPYC).", "r²SCAN+rVV10 single point on a slab in our DFT code, with a search for lower electronic states, 2 runs (150 to 183 atoms): 295 to 447 s each on 16 vCPUs (AMD EPYC, Intel Xeon).", "optB88-vdW single point on a slab in our DFT code, with a search for lower electronic states, 2 runs (150 to 183 atoms): 303 to 342 s each on 16 vCPUs (Intel Xeon).", "RPBE single point on a slab in our DFT code, with a search for lower electronic states, 2 runs (150 to 183 atoms): 125 to 154 s each on 16 vCPUs (AMD EPYC, Intel Xeon).", "a run of our DFT code that needed more memory (183 atoms): 454 s on 16 vCPUs (AMD EPYC).", "rev-vdW-DF2 single point on a slab in our DFT code, with a search for lower electronic states (183 atoms): 387 s on 32 vCPUs (AMD EPYC).", "rev-vdW-DF2 force constants of an adsorbate by finite differences in our DFT code, 6 runs (183 atoms): 1,574 to 3,513 s each on 16 vCPUs (AMD EPYC, Intel Xeon)."]}